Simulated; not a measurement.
{"material": "amorphous Tm₀.₇Al₀.₃O₀.₉₁N₀.₃₉ on GaN", "family": "amorphous insulators on GaN and silicon carbide", "design": {"channel": "GaN", "host": "Tm", "guest": "Al", "share": 0.3, "nitrogen": 0.3}, "what": "one cell of amorphous Tm₀.₇Al₀.₃O₀.₉₁N₀.₃₉", "formula": "Al14Tm32N18O42", "method": "Quenched from the melt with the learned potential PET-MAD, which also gave the vibrations, and relaxed with its cell in r²SCAN (our DFT code). The gap with vibrations is from one snapshot, so its difference from the gap at rest is noisy. A gap is at Γ. It passes over one filled level for every 20 anions, and up to as many empty ones that are spread over fewer than ten atoms. The optical permittivity is from r²SCAN in VASP.", "check_against_measurements": {"summary": "Barriers for holes were compared with 18 photoemission values from three groups, mostly of simple oxides on GaN. A change of insulator within one group's values was 0.63 eV off, against 1.03 eV for predicting no change, but among the metal oxides alone it was hardly better than predicting no change. Barriers for electrons failed the same check (1.6 eV off, no better than no change), and oxynitrides, the interface's own dipole and the other properties are unchecked.", "properties": {"barrier for holes": {"bar": "missed, with an error in a change of 0.63 eV, where 0.5 was allowed and predicting no change gives 1.03", "least_change_taken_as_resolved": "0.65 eV"}}, "failed": {"barrier for electrons": "an error in a change of 1.63 eV, against a bar of 0.50 and 1.60 for predicting no change"}}, "known_limit": "Against 12 measured cases on GaN and SiC, ten of this method's conduction edges were within about 0.8 eV, as often high as low. MgO's was about 3 eV too low, and that of an oxide of Al and Ti 1.5 eV too high. So a change in the barrier for electrons between insulators was no better than predicting none. Where our DFT code holds a lanthanide's 4f shell in the core, it uses pslibrary's PAW files with an added f projector. That projector was set by agreement with VASP, so a repeat in VASP isn't wholly independent.", "caveats": ["The learned potential treated Tm as Lu. DFT has Tm with its 4f shell in the core, so the edges leave out any 4f levels.", "By our own rule, a cell is partly crystallised if its cations' strongest Bragg peak is over half a perfect crystal's. Glassy ones have 0.15 to 0.4 of it, and some lie between.", "The hybrid's gaps of these glasses can miss those of real films by about 2 eV either way. Silica's is 9.9 eV against a measured 8.9 (Afanas'ev and Stesmans, 2000), and MgO's barriers on GaN are 2.3 eV for holes and 0.1 for electrons, against a measured 1.2 and 2.8 (Supardan and colleagues, 2019)."], "quench_ps": 13.8, "partly_crystallised": false, "density_g_cm3": 7.916, "optical_permittivity_zz": 4.261, "gap_ev": {"r2scan": 3.002, "hse06": 3.779, "dielectric_dependent_pbe0": 4.38, "dielectric_dependent_pbe0_with_vibrations": 4.192}, "cations": {"Al": {"anions_around": 4.0, "median_bond_angstrom": 1.822}, "Tm": {"anions_around": 6.25, "median_bond_angstrom": 2.278}}, "largest_force_left_ev_angstrom": 0.016, "structure_from_learned_potential": {"lattice_angstrom": [[11.187, 0.0, 0.0], [0.0, 11.187, 0.0], [0.0, 0.0, 11.187]], "sites_fractional": [["O", 0.4066, 0.2131, 0.694], ["Tm", 0.943, 0.1403, 0.3867], ["O", 0.5791, 0.2364, 0.1962], ["Tm", 0.0257, 0.2455, 0.7696], ["O", 0.7536, 0.3285, 0.3297], ["O", 0.9535, 0.3164, 0.4576], ["Al", 0.0127, 0.6696, 0.8291], ["Tm", 0.5221, 0.5311, 0.8145], ["Tm", 0.7798, 0.9, 0.4443], ["Al", 0.4288, 0.2363, 0.8525], ["Al", 0.7844, 0.4962, 0.0056], ["Al", 0.665, 0.1992, 0.3306], ["Tm", 0.4066, 0.2134, 0.2973], ["N", 0.455, 0.7553, 0.2126], ["O", 0.0978, 0.4516, 0.2116], ["O", 0.7563, 0.0749, 0.3485], ["Tm", 0.7762, 0.7626, 0.9045], ["N", 0.1541, 0.3632, 0.6742], ["O", 0.4583, 0.0237, 0.3377], ["Tm", 0.5668, 0.9137, 0.2041], ["O", 0.3762, 0.5803, 0.448], ["O", 0.6615, 0.6654, 0.7793], ["Tm", 0.6151, 0.4341, 0.2225], ["Al", 0.7935, 0.6848, 0.2015], ["O", 0.216, 0.4617, 0.0052], ["O", 0.9158, 0.759, 0.4956], ["N", 0.4481, 0.8961, 0.7867], ["Tm", 0.3061, 0.0206, 0.7447], ["O", 0.1273, 0.1013, 0.6743], ["Tm", 0.0336, 0.4758, 0.5595], ["Tm", 0.2136, 0.503, 0.8002], ["Tm", 0.4777, 0.423, 0.514], ["O", 0.127, 0.8513, 0.56], ["Tm", 0.1266, 0.0274, 0.2227], ["O", 0.3093, 0.3367, 0.4134], ["O", 0.6782, 0.7249, 0.5074], ["N", 0.9381, 0.8161, 0.7807], ["O", 0.8326, 0.3736, 0.0939], ["Al", 0.5522, 0.6915, 0.0785], ["Tm", 0.0394, 0.7474, 0.331], ["Tm", 0.2644, 0.6887, 0.5669], ["N", 0.0065, 0.2087, 0.2137], ["Tm", 0.576, 0.8079, 0.6655], ["Tm", 0.3318, 0.7543, 0.8712], ["O", 0.5923, 0.5117, 0.3881], ["Tm", 0.8188, 0.0129, 0.7082], ["O", 0.9272, 0.0141, 0.5485], ["Al", 0.3587, 0.9385, 0.429], ["N", 0.3597, 0.6138, 0.7241], ["N", 0.4453, 0.6167, 0.9799], ["Al", 0.3285, 0.0528, 0.0496], ["N", 0.8423, 0.5204, 0.5581], ["O", 0.9727, 0.9383, 0.3117], ["Tm", 0.7655, 0.3473, 0.5342], ["N", 0.8966, 0.5818, 0.9142], ["O", 0.995, 0.0092, 0.063], ["O", 0.343, 0.0443, 0.547], ["N", 0.636, 0.8302, 0.0326], ["N", 0.2456, 0.9153, 0.0813], ["N", 0.0773, 0.624, 0.6832], ["Al", 0.601, 0.1572, 0.0618], ["N", 0.5746, 0.1809, 0.9044], ["N", 0.6878, 0.5852, 0.1156], ["O", 0.2015, 0.8922, 0.8131], ["O", 0.6907, 0.4387, 0.891], ["O", 0.4206, 0.812, 0.5055], ["Tm", 0.2557, 0.5154, 0.3108], ["Tm", 0.0663, 0.599, 0.0715], ["Tm", 0.7175, 0.2669, 0.8048], ["Tm", 0.5263, 0.693, 0.3879], ["N", 0.1454, 0.6843, 0.9248], ["O", 0.4069, 0.4241, 0.1762], ["Al", 0.0065, 0.7696, 0.632], ["Tm", 0.2372, 0.2278, 0.5613], ["O", 0.4841, 0.0456, 0.0816], ["Al", 0.2952, 0.8025, 0.195], ["O", 0.3209, 0.1307, 0.9111], ["Al", 0.8071, 0.6398, 0.465], ["O", 0.735, 0.0792, 0.0895], ["O", 0.1298, 0.0988, 0.4321], ["O", 0.867, 0.5985, 0.3179], ["Al", 0.3725, 0.4787, 0.0275], ["Tm", 0.0874, 0.8775, 0.954], ["O", 0.6539, 0.9589, 0.5723], ["Tm", 0.7959, 0.5283, 0.742], ["O", 0.243, 0.8835, 0.33], ["N", 0.7204, 0.8152, 0.28], ["Tm", 0.5701, 0.9681, 0.9092], ["O", 0.714, 0.1765, 0.6397], ["O", 0.0534, 0.265, 0.9522], ["O", 0.8747, 0.351, 0.7164], ["O", 0.862, 0.1403, 0.8451], ["Tm", 0.9041, 0.182, 0.0419], ["O", 0.1303, 0.5969, 0.4357], ["O", 0.6146, 0.4205, 0.6593], ["O", 0.2721, 0.1573, 0.1611], ["Tm", 0.9267, 0.3901, 0.2693], ["Tm", 0.1549, 0.3026, 0.101], ["Al", 0.0873, 0.0038, 0.5541], ["N", 0.5504, 0.25, 0.438], ["N", 0.9342, 0.7489, 0.1303], ["O", 0.4048, 0.387, 0.8933], ["Tm", 0.5396, 0.1147, 0.5753], ["O", 0.7007, 0.9032, 0.7964], ["O", 0.1916, 0.6791, 0.2086], ["Tm", 0.8495, 0.9268, 0.1621]]}, "structure_after_r2scan": {"lattice_angstrom": [[11.015, 0.223, -0.084], [0.223, 11.331, 0.083], [-0.084, 0.083, 11.279]], "sites_fractional": [["O", 0.4026, 0.2101, 0.6913], ["Tm", 0.9369, 0.1453, 0.3865], ["O", 0.5831, 0.2363, 0.1942], ["Tm", 0.0274, 0.2457, 0.7722], ["O", 0.7676, 0.3085, 0.3376], ["O", 0.9715, 0.3157, 0.4614], ["Al", 0.0126, 0.6751, 0.8318], ["Tm", 0.5247, 0.5296, 0.8117], ["Tm", 0.781, 0.9, 0.4455], ["Al", 0.4222, 0.2381, 0.8478], ["Al", 0.7867, 0.4991, 0.0067], ["Al", 0.6656, 0.1941, 0.3304], ["Tm", 0.4067, 0.2149, 0.2922], ["N", 0.4535, 0.7454, 0.2138], ["O", 0.1001, 0.4551, 0.2122], ["O", 0.7558, 0.0656, 0.3384], ["Tm", 0.7703, 0.7621, 0.9115], ["N", 0.1586, 0.3612, 0.6777], ["O", 0.4476, 0.0218, 0.3333], ["Tm", 0.5561, 0.907, 0.201], ["O", 0.3831, 0.5783, 0.4457], ["O", 0.6614, 0.6651, 0.78], ["Tm", 0.6267, 0.4297, 0.2168], ["Al", 0.7935, 0.6898, 0.1991], ["O", 0.2138, 0.4633, 0.004], ["O", 0.9215, 0.7568, 0.4947], ["N", 0.4438, 0.8937, 0.7812], ["Tm", 0.299, 0.023, 0.744], ["O", 0.1195, 0.1031, 0.6668], ["Tm", 0.0416, 0.4786, 0.5571], ["Tm", 0.216, 0.5015, 0.8007], ["Tm", 0.4793, 0.4166, 0.5093], ["O", 0.1308, 0.8506, 0.5708], ["Tm", 0.127, 0.0304, 0.2281], ["O", 0.306, 0.3376, 0.4088], ["O", 0.6827, 0.7244, 0.5081], ["N", 0.9328, 0.8178, 0.7774], ["O", 0.8226, 0.379, 0.1071], ["Al", 0.5462, 0.6883, 0.078], ["Tm", 0.0404, 0.7487, 0.3291], ["Tm", 0.2724, 0.6908, 0.561], ["N", 0.0081, 0.2133, 0.2159], ["Tm", 0.5786, 0.8091, 0.6645], ["Tm", 0.3299, 0.7551, 0.8688], ["O", 0.6022, 0.4994, 0.3856], ["Tm", 0.824, 0.0076, 0.7149], ["O", 0.9232, 0.0102, 0.5462], ["Al", 0.357, 0.9383, 0.4305], ["N", 0.3584, 0.6168, 0.7229], ["N", 0.4447, 0.6102, 0.9787], ["Al", 0.3248, 0.0555, 0.0503], ["N", 0.844, 0.5173, 0.5538], ["O", 0.9747, 0.9364, 0.3134], ["Tm", 0.7683, 0.3487, 0.5353], ["N", 0.9015, 0.5832, 0.919], ["O", 0.9942, 0.0144, 0.0735], ["O", 0.3415, 0.0425, 0.5468], ["N", 0.617, 0.8279, 0.0279], ["N", 0.2488, 0.919, 0.0882], ["N", 0.0699, 0.6208, 0.6882], ["Al", 0.5984, 0.1578, 0.0598], ["N", 0.572, 0.1861, 0.9036], ["N", 0.6903, 0.59, 0.1144], ["O", 0.1957, 0.9051, 0.8274], ["O", 0.7002, 0.4405, 0.8891], ["O", 0.4263, 0.8092, 0.5033], ["Tm", 0.2608, 0.5174, 0.3077], ["Tm", 0.0643, 0.6017, 0.0701], ["Tm", 0.7145, 0.2688, 0.7997], ["Tm", 0.5342, 0.6855, 0.3878], ["N", 0.1457, 0.69, 0.9275], ["O", 0.4077, 0.4204, 0.1745], ["Al", 0.0071, 0.7696, 0.6338], ["Tm", 0.2287, 0.2269, 0.5534], ["O", 0.4831, 0.052, 0.0831], ["Al", 0.2935, 0.8009, 0.1991], ["O", 0.3198, 0.1304, 0.9088], ["Al", 0.8145, 0.6412, 0.4633], ["O", 0.7373, 0.0808, 0.0812], ["O", 0.127, 0.0915, 0.429], ["O", 0.8746, 0.6036, 0.3164], ["Al", 0.3725, 0.4758, 0.0253], ["Tm", 0.0839, 0.8793, 0.9658], ["O", 0.6576, 0.9575, 0.5761], ["Tm", 0.8071, 0.5312, 0.7416], ["O", 0.2411, 0.876, 0.3354], ["N", 0.7184, 0.8141, 0.2811], ["Tm", 0.5601, 0.9714, 0.9074], ["O", 0.7147, 0.1752, 0.6392], ["O", 0.0478, 0.2704, 0.955], ["O", 0.8735, 0.3502, 0.7153], ["O", 0.8667, 0.1405, 0.8447], ["Tm", 0.9021, 0.1855, 0.0446], ["O", 0.1373, 0.5993, 0.4366], ["O", 0.6122, 0.4165, 0.6589], ["O", 0.2693, 0.1586, 0.1591], ["Tm", 0.9328, 0.3926, 0.2762], ["Tm", 0.1535, 0.3069, 0.101], ["Al", 0.0849, 0.0012, 0.5522], ["N", 0.5501, 0.2444, 0.4352], ["N", 0.9274, 0.7567, 0.1225], ["O", 0.3998, 0.3892, 0.8862], ["Tm", 0.5397, 0.1135, 0.577], ["O", 0.6981, 0.9072, 0.8022], ["O", 0.1893, 0.6819, 0.2081], ["Tm", 0.8449, 0.9347, 0.169]]}, "run_times": ["r²SCAN and HSE06 on the channel's crystal in our DFT code (4 atoms): 11 s on 16 vCPUs (Intel Xeon).", "melt, quench and vibrations of the glass with PET-MAD, 6 runs (106 atoms): 1,789 to 2,173 s each on 4 vCPUs (AMD EPYC).", "r²SCAN relaxation of the glass in our DFT code, 6 runs (106 atoms): 152 to 330 s each on 16 vCPUs (AMD EPYC, Intel Xeon).", "levels of the glass in our DFT code, once with HSE06 and twice with dielectric-dependent PBE0, 6 runs (106 atoms): 190 to 588 s each on 16 vCPUs (AMD EPYC, Intel Xeon).", "melt and quench of the insulator on the channel with PET-MAD, 10 runs (291 atoms): 1,271 to 1,626 s each on 16 vCPUs (AMD EPYC).", "r²SCAN relaxation of the stack in our DFT code, 10 runs (381 atoms): 532 to 1,026 s each on 16 vCPUs (AMD EPYC, Intel Xeon)."]}